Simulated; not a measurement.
{"formula": "Zn4V2O9", "space_group": "P2_1", "property": "point defect", "of": {"defect": "O vacancy", "site": ["O", "2a", 0.0115, 0.1824, 0.0794]}, "method": {"name": "HSE06 supercell at one k-point, with the atoms held where r²SCAN left them after a search in PBEsol, and corrected for its size", "program": "VASP 6.6.1, with our DFT code for the band gap and the permittivities, and pydefect 0.10.1 for the correction", "known_error": "Seven anion vacancies' levels were 0.5 eV from measured ones on average."}, "notes": ["In such a compound of V, HSE06's gap may be too wide as well as too narrow, and the levels' depths err with it.", "The remaining notes are on the crystal's structure and ground state.", "In our tests on thirteen oxides of pentavalent V, the gap in r²SCAN was from 13% narrower than the measured one to 30% wider, and more often wider."], "caution": "Some of these results are doubtful; see the notes after them.", "structure": {"cell": {"a": 9.668, "b": 8.135, "c": 10.326, "beta": 117.27}, "sites": [["Zn", "2a", 0.0635, 0, 0.2366], ["Zn", "2a", 0.0664, 0.3882, 0.2273], ["Zn", "2a", 0.1936, 0.7517, 0.0823], ["Zn", "2a", 0.2518, 0.0068, 0.7402], ["Zn", "2a", 0.2607, 0.3816, 0.7376], ["Zn", "2a", 0.285, 0.7031, 0.3885], ["Zn", "2a", 0.3976, 0.4536, 0.2069], ["Zn", "2a", 0.4403, 0.0301, 0.2824], ["V", "2a", 0.0425, 0.7037, 0.5565], ["V", "2a", 0.144, 0.1748, 0.0035], ["V", "2a", 0.3598, 0.1894, 0.5202], ["V", "2a", 0.4678, 0.6776, 0.9696], ["O", "2a", 0.0115, 0.1824, 0.0794], ["O", "2a", 0.0581, 0.878, 0.6616], ["O", "2a", 0.0796, 0.5307, 0.6683], ["O", "2a", 0.0716, 0.3144, 0.8707], ["O", "2a", 0.131, 0.1964, 0.6013], ["O", "2a", 0.1377, 0.9768, 0.9455], ["O", "2a", 0.1848, 0.718, 0.5096], ["O", "2a", 0.1863, 0.1892, 0.3658], ["O", "2a", 0.2214, 0.5411, 0.2342], ["O", "2a", 0.2591, 0.8911, 0.2555], ["O", "2a", 0.3205, 0.2277, 0.1486], ["O", "2a", 0.3456, 0.195, 0.8852], ["O", "2a", 0.3461, 0.6294, 0.0454], ["O", "2a", 0.3825, 0.3713, 0.6076], ["O", "2a", 0.3972, 0.0253, 0.6404], ["O", "2a", 0.4154, 0.8555, 0.878], ["O", "2a", 0.4482, 0.5263, 0.8454], ["O", "2a", 0.4987, 0.1765, 0.4597]], "relaxed_in": "r²SCAN", "starting_structure": "a measured one from the Crystallography Open Database"}, "values": {"host_band_gap_eV": 3.99, "stable_charges": [2, 1, 0], "further_charges_may_be_stable": true, "transition_levels": [{"charges": "+2/+1", "above_valence_band_eV": 2.34, "below_conduction_band_eV": 1.66}, {"charges": "+1/0", "above_valence_band_eV": 3.86, "below_conduction_band_eV": 0.13}]}, "ground_state": {"method": "r²SCAN", "program": "our DFT code", "energy_above_hull_meV_per_atom": 8, "magnetic_order": "none"}, "notes_on_the_results": {"notes": ["Charges from +2 to 0 were calculated, in a supercell of 120 atoms whose images lie 10.4 Å apart. There, at one mean-value k-point, away from Γ, VASP relaxed eight defect structures with PBEsol, and then, with r²SCAN, the best at each charge that the defect held. A relaxation stops, often at its first step in the second functional, once it is predicted to gain under 4 meV more in the first or 8 meV in the second, and that gain is counted. One that runs out of steps may have up to 50 meV left. The size correction (after Kumagai and Oba) uses a static permittivity of 10.6 to 14.1 by axis. Of three sites it is on the one that is lowest at a charge of +2, by 0.64 and 1.20 eV in PBEsol. Its other charges were started only there, and on another site its levels may differ. Of the 18 sites that O has, only three were calculated.", "VASP then ran HSE06 on three of the defect's structures and on the perfect cell, with the atoms held. Those are the states that were stable in r²SCAN or might become so, and the hybrid hasn't tested any other charge. The valence-band top is the perfect cell's highest level, moved by r²SCAN's step from its k-point to the true top, and the gap of 4.0 eV is HSE06's by our DFT code.", "As the Fermi level rises through the gap, the defect's charge seems to go from +2 to +1, then 0. (+2/+1) lies 2.34 eV above the valence-band top and 1.66 eV below the conduction-band bottom. (+1/0) lies 3.86 eV above the valence-band top and 0.13 eV below the conduction-band bottom. No negative state was found to be stable in the gap.", "Counting from the valence-band top, the study from r²SCAN's energies, in the same gap, has (+2/+1) at 2.56 eV; (+1/0) unsettled at 3.62 eV. That study's energy at a charge of +1 isn't plain r²SCAN's, whose self-interaction tends to spread a carrier. The trapped electron's energy is taken from its orbital, as calculated in the same structure without that carrier.", "At a charge of +2, its nearest V (at first 1.78 Å away) moves about 0.65 Å outwards, and its 3 nearest Zn (at first 2.00 to 2.16 Å away) move by 0.1 to 0.4 Å outwards. At a charge of +1, with one unpaired electron and 86% of the atoms' spin on one V, its nearest V (at first 1.78 Å away) moves about 0.6 Å outwards, and its 3 nearest Zn (at first 2.00 to 2.16 Å away) move by up to 0.4 Å outwards. At a charge of 0, its nearest V (at first 1.78 Å away) moves about 0.05 Å inwards, and its 3 nearest Zn (at first 2.00 to 2.16 Å away) move by up to 0.2 Å outwards and 0.4 Å inwards.", "At a charge of +2, HSE06 leaves a force of 1.1 eV/Å, net of any in the perfect cell, on an atom, so that state might gain up to some tenths of an eV by relaxing. With self-interaction taken out, the study in r²SCAN traps an electron 1.43 eV from the conduction-band bottom, at a charge of +1. Methods can differ by half an eV or more on such a carrier, even on one structure.", "No run was made at a negative charge, since the search stops where PBEsol shows no level of the defect's own for more electrons, so such a state isn't ruled out.", "The study in r²SCAN has these doubts, which the hybrid hasn't tested. A separate search, for the crystal's neutral vacancies, which our DFT code relaxed from a learned potential's guesses, found this defect lower, with a formation energy at the valence-band top of 1.60 eV at a charge of 0, though perhaps on another site. So a stable charge or a level may be missing or wrong here."]}, "run_times": {"this_property": ["Our DFT code, r²SCAN single point (60 atoms, 16 k-points): 45 s on 4 vCPUs (Intel Xeon 6975P-C).", "Our DFT code, HSE06 single point with band energies (60 atoms, 20 k-points, bands at 2 k-points): 34 min on 32 vCPUs (AMD EPYC).", "Our DFT code, r²SCAN single point with band energies (60 atoms, 30 k-points, bands at 4 k-points): 80 s on 4 vCPUs (AMD EPYC 9R45).", "Our DFT code, r²SCAN DFPT Γ-point phonons, permittivity and Born charges with their ground state (60 atoms, 24 k-points, further k-points of its own for the field's response): 14 min on 16 vCPUs (AMD EPYC).", "pydefect, finite-size charge corrections, 14 runs: 2 to 5 s each on 4 vCPUs, summing to 42 s.", "Its runs, timed or not, include those on the perfect crystal, and the semilocal search for the defect's structures."]}}